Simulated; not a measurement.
{"formula": "Ca2MgIr4Ge3", "space_group": "P-4m2", "property": "orbital make-up of the electronic states", "method": {"name": "r²SCAN, with Löwdin's projections of the states", "program": "our DFT code", "known_error": "In our tests on 61 crystals, our DFT code and VASP agreed within 0.05 eV on a centre and 1 point on a share nine times in ten, but another choice of orbitals often changes a share by 10 to 60% of itself, and typically moves a centre by 0.1 eV, or by 0.3 for an early metal's d and 0.7 for a metal's p."}, "notes": ["Our DFT code projects the states on free atoms' orbitals, made orthogonal by Löwdin's method, and our own script averages over energy, so counts and shares are approximate.", "A shell's centre is the mean energy of the middle 80% of its filled states, over all its element's atoms, and its marks are the means around their 10% and 90% points. Its count includes its share of the bonds, so a formally empty shell has one too.", "Energies are from the Fermi level, and states are counted down to −12 eV, or −17 for Ge 4s and Ge 4p. A shell may have gaps between its marks, so its centre is a mean and needn't be a level. Weight in a distant band can pull a mark far out, and the centre too.", "Densities of states are of both spins, and are converged to about 5%, except beside narrow peaks and in dips. Those at the Fermi level are averaged over about 0.1 eV, so beside a steep edge they take in its tail.", "The rest of the states lies in shells that aren't named, such as most elements' outer s, or in no orbital, as between the atoms. Most metals' empty p shells aren't projected on, so their neighbours' counts and shares take in part of that weight.", "The empty d shell of Ca is projected on for the shares, and not for the counts.", "The d shell of Ca is wide enough to take in part of the neighbours' states, so its weight at the Fermi level can be too high.", "These states are calculated without spin–orbit coupling, which would split Ir 5d."], "values": {"filled_shells": {"Ir 5d": {"electrons_per_atom": 8.3, "centre_eV": -2.78, "lower_mark_eV": -5.0, "upper_mark_eV": -1.3}, "Ge 4s": {"electrons_per_atom": 1.5, "centre_eV": -9.56, "lower_mark_eV": -10.7, "upper_mark_eV": -4.3}, "Ge 4p": {"electrons_per_atom": 3.1, "centre_eV": -4.09, "lower_mark_eV": -6.0, "upper_mark_eV": -1.2}}, "states_at_the_fermi_level_per_eV_per_atom": 0.34, "mean_states_per_eV_per_atom_in_ranges_from_the_fermi_level": {"−1.5 to 0 eV": 0.46, "−0.3 to 0 eV": 0.33, "0 to 0.3 eV": 0.36, "0 to 1.5 eV": 0.4}, "shares_at_the_fermi_level_percent": {"Ir 5d": 41, "Ge 4p": 24, "Ca 3d": 13, "Ge 4s": 5, "the rest": 17}, "states_at_the_fermi_level_per_eV_per_atom_of_its_element": {"Ca 3d": 0.22, "Ir 5d": 0.35, "Ge 4s": 0.054, "Ge 4p": 0.27}}, "structure": {"cell": {"a": 4.146, "c": 10.544}, "sites": [["Ca", "2g", 0, 0.5, 0.2555], ["Mg", "1a", 0, 0, 0], ["Ir", "1c", 0.5, 0.5, 0.5], ["Ir", "1d", 0, 0, 0.5], ["Ir", "2g", 0, 0.5, 0.8576], ["Ge", "1b", 0.5, 0.5, 0], ["Ge", "2g", 0, 0.5, 0.6261]], "relaxed_in": "r²SCAN", "starting_structure": "a calculated one from the Alexandria database"}, "ground_state": {"method": "r²SCAN", "program": "our DFT code", "energy_above_hull_meV_per_atom": 0, "magnetic_order": "none"}, "notes_on_the_results": {"notes": ["Within 1.5 eV of the Fermi level the density of states, per eV and atom and averaged over about 0.1 eV, is highest (0.94) at −1.45 eV. Within 1.5 eV of the Fermi level it is lowest (0.31) at −0.60 eV."]}, "run_times": {"this_property": ["Our DFT code, r²SCAN single point with density of states, 2 runs (10 atoms, 324 k-points, 1,792-point k-mesh for the density of states): 31 to 32 s each on 16 vCPUs (AMD EPYC).", "Of these, the runs added for the analysis of the shells (methods run: r²SCAN) used 8.5 vCPU-minutes.", "Of these, the runs added for the analysis of the Fermi level (methods run: r²SCAN) used 8.3 vCPU-minutes.", "A calculation may also rest on runs that weren't added for it."]}}